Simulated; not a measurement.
{"formula": "K2AgCdCl5", "space_group": "Cmc2_1", "property": "electric field gradients and quadrupole couplings", "method": {"name": "r²SCAN+rVV10", "program": "dft", "known_error": "In our tests on 74 crystals, 83 quadrupole couplings of various elements lay typically 10% from the measured ones, and within 25% four times in five, though small ones can be far off."}, "notes": ["The gradients are for atoms at rest. Vzz is the tensor's principal value of largest size. A coupling is the size of eQVzz/h, for the isotope's tabulated quadrupole moment Q (Stone, IAEA, INDC(NDS)-0833, 2021). A site's number counts its element's sites in the structure's order.", "The remaining notes are on the crystal's structure and ground state.", "r²SCAN+rVV10 puts Cu's and Ag's filled d levels too high, so such a compound's gap is typically 1 to 2 eV too narrow, and can close."], "caution": "Some of these results are doubtful; see the notes after them.", "structure": {"cell": {"a": 4.038, "b": 17.599, "c": 12.905}, "sites": [["K", "4a", 0, 0.1064, 0], ["K", "4a", 0, 0.1342, 0.3829], ["Ag", "4a", 0, 0.4773, 0.2313], ["Cd", "4a", 0, 0.2116, 0.6722], ["Cl", "4a", 0, 0.0665, 0.6283], ["Cl", "4a", 0, 0.2792, 0.0336], ["Cl", "4a", 0, 0.3061, 0.3074], ["Cl", "4a", 0, 0.3584, 0.6878], ["Cl", "4a", 0, 0.4932, 0.9176]], "relaxed_in": "r²SCAN+rVV10", "starting_structure": "a calculated one from the Alexandria database"}, "values": {"sites": {"K1": {"Vzz_1e21_V_per_m2": -2.06, "asymmetry": 0.5, "isotope": "39K", "quadrupole_coupling_size_MHz": 3.01, "highest_NQR_line_MHz": 1.57}, "K2": {"Vzz_1e21_V_per_m2": -0.94, "asymmetry": 0.67, "isotope": "39K", "quadrupole_coupling_size_MHz": 1.37, "highest_NQR_line_MHz": 0.735}, "Ag": {"Vzz_1e21_V_per_m2": 10.6, "asymmetry": 0.71}, "Cd": {"Vzz_1e21_V_per_m2": 4.06, "asymmetry": 0.94}, "Cl1": {"Vzz_1e21_V_per_m2": -4.17, "asymmetry": 0.96, "Vzz_axis": "at 61° to its shortest bond (to Ag)", "isotope": "35Cl", "quadrupole_coupling_size_MHz": 8.24, "highest_NQR_line_MHz": 4.71}, "Cl2": {"Vzz_1e21_V_per_m2": -6.9, "asymmetry": 0.66, "Vzz_axis": "along b", "isotope": "35Cl", "quadrupole_coupling_size_MHz": 13.6, "highest_NQR_line_MHz": 7.3}, "Cl3": {"Vzz_1e21_V_per_m2": -6.33, "asymmetry": 0.84, "Vzz_axis": "at 88° to its shortest bond (to Cd)", "isotope": "35Cl", "quadrupole_coupling_size_MHz": 12.5, "highest_NQR_line_MHz": 6.96}, "Cl4": {"Vzz_1e21_V_per_m2": 9.38, "asymmetry": 0.22, "Vzz_axis": "along b (towards a neighbouring Cd)", "isotope": "35Cl", "quadrupole_coupling_size_MHz": 18.5, "highest_NQR_line_MHz": 9.34}, "Cl5": {"Vzz_1e21_V_per_m2": 7.17, "asymmetry": 0.19, "Vzz_axis": "towards a neighbouring Ag", "isotope": "35Cl", "quadrupole_coupling_size_MHz": 14.2, "highest_NQR_line_MHz": 7.13}}}, "ground_state": {"method": "r²SCAN+rVV10", "program": "dft", "energy_above_hull_meV_per_atom": 18, "magnetic_order": "none"}, "notes_on_the_results": {"notes": ["By Löwdin's projections, Cl2's p orbital along the axis of Vzz holds 1.96 electrons, and the two across it 1.88 each on average; Cl4's p orbital along the axis of Vzz holds 1.83 electrons, and the two across it 1.95 each on average; Cl5's p orbital along the axis of Vzz holds 1.84 electrons, and the two across it 1.94 each on average. These counts move charge from anions to cations, so they compare only between sites with like neighbours, and to about 0.03 electron. In our tests an imbalance of under 0.2 electron followed the gradient poorly.", "Where the asymmetry is near 1, Vzz's sign and axis say little.", "The remaining notes are on the crystal's structure and ground state.", "The crystal's relaxation moved far from the starting structure."]}, "run_times": {"this_property": ["r²SCAN+rVV10 single point with electric field gradients (18 atoms, 120 k-points): 30 s on 16 vCPUs (Intel Xeon).", "r²SCAN+rVV10 single point (18 atoms, 120 k-points): 58 s on 16 vCPUs (Intel Xeon).", "Together these used 23 vCPU-minutes."]}}